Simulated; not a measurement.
{"formula": "Sr3Ca4Au4", "space_group": "Immm", "property": "optical response and colour of a metal", "method": {"name": "r²SCAN", "program": "our DFT code", "known_error": "In our tests on 21 metals, its reflectance near 633 nm missed the measured one by 4 percentage points in the median, but by 19 to 28 in copper, TiN and AuAl₂, and in an earlier test by 38 in VN."}, "notes": ["The spectrum is that of independent particles, without local fields or spin–orbit coupling. The free electrons' damping isn't calculated, but taken as 0.1 eV. The transitions between bands are smeared by 0.1 eV, and their lifetimes, which would smooth peaks and dips, are left out.", "A reflectance is a flat surface's at normal incidence, and the colour is that of its mirror reflection in daylight. They and ε are means over polarisations. The film is free-standing and has that mean ε, and the sunlight is AM1.5G. The sphere is far smaller than the wavelength, and a value for a range is a mean over photon energy.", "r²SCAN puts the filled d bands of Au too high, so any transitions from them begin too low, in a true metal by some tenths of an eV.", "The lowest plasmon is taken as the first energy at which ε₁ rises through zero with an ε₂ under 2, or under 5 if that zero is sharp. The strongest peak of energy loss can lie far higher."], "values": {"unscreened_plasma_energy_of_free_electrons_eV": 3.23, "least_unscreened_plasma_energy_over_polarisations_eV": 3.09, "polarisation_of_plasmon_and_onset": "none, as they are those of the mean ε", "lowest_plasmon_eV": 3.64, "interband_onset_eV": null, "width_of_clear_window_above_plasmon_eV": 0.0, "reflectance_percent": {"450 nm": 63, "550 nm": 70, "633 nm": 71, "650 nm": 71}, "permittivity_at_633_nm": {"ε1": -12, "ε2": 10}, "interband_ε2": {"0.5 eV": 36, "0.75 eV": 37, "1 eV": 27, "1.25 eV": 24, "1.5 eV": 21, "2 eV": 9.3, "3 eV": 2.3, "5 eV": 4.2}, "plasmonic_quality_−ε1/ε2_at_633_nm": 1.1, "colour_CIELAB": {"L*": 87, "a*": 0, "b*": 6, "C*": 6}, "sunlight_absorbed_by_an_opaque_piece_percent": 35, "daylight_through_a_10_nm_film_percent": 47, "width_of_hyperbolic_range_eV": 0.0, "absorption_of_a_small_sphere_in_water_um2_per_um3": {"400 to 700 nm": 55, "700 to 1350 nm": 6.0}, "mean_interband_ε2_from_800_to_2500_nm": 29}, "structure": {"cell": {"a": 4.289, "b": 9.256, "c": 17.076}, "sites": [["Sr", "2a", 0, 0, 0], ["Sr", "4j", 0.5, 0, 0.3965], ["Ca", "8l", 0, 0.3106, 0.3286], ["Au", "4h", 0, 0.2139, 0.5], ["Au", "4i", 0, 0, 0.2465]], "relaxed_in": "r²SCAN", "starting_structure": "a calculated one from the Alexandria database"}, "ground_state": {"method": "r²SCAN", "program": "our DFT code", "energy_above_hull_meV_per_atom": 34, "magnetic_order": "none"}, "repeats": [{"of": "a metal's optical spectrum", "report": ["Where the record gives no value, any figure that this repeat has for it isn't a value either.", "Optical spectrum by independent particles, in VASP with r²SCAN, on the structure that r²SCAN relaxed in our DFT code, without local fields or spin–orbit coupling. It takes from our DFT code what the highest bands add to ε₁. The free electrons' damping isn't calculated, but taken as 0.1 eV. VASP smears the transitions by 0.25 eV, against 0.1 in our DFT code, so more of the lowest ones' absorption can show at 0.5 eV. VASP's usual k-meshes left some of the spectrum's values unsettled, so they are all from a denser run.", "The free electrons' plasma energy is 3.16 eV (3.3 along a, 3.2 along b and 3.0 along c). With the other transitions, the lowest plasmon lies at 3.63 eV, where the mean ε₁ rises through zero and ε₂, with the free electrons' part, is 1.9. By axis, the lowest plasmons are: 3.41 eV along a, 3.81 eV along b and 3.68 eV along c.", "The transitions between bands give a mean ε₂ of 55 at 0.5 eV, 29 at 1 eV, 9.8 at 2 eV, 2.3 at 3 eV and 3.9 at 5 eV. Up to 8 eV, it has a peak of 4.6 at 5.5 eV. It is already over 1 at 0.3 eV, the lowest energy that is looked at, so no onset is given. It is over 1 at the plasmon, so no clear window, in which it would stay under 1, opens there.", "At 633 nm (1.96 eV) the mean ε is −11 + 11i, so that −ε₁/ε₂ is 1.0, and a flat surface reflects 69%, as a mean over polarisations.", "It reflects 62% at 450 nm, 69% at 550 nm and 69% at 650 nm. In daylight that is a lightness L* of 86, with a* = −1 (red is positive and green negative) and b* = 5 (yellow is positive and blue negative), for a chroma of 6.", "An opaque piece absorbs 35% of sunlight (AM1.5G), and a free film 10 nm thick, with its ε averaged over directions, would pass 46% of daylight.", "A sphere of it in water, far smaller than the wavelength, has a cross-section for absorption, in μm² for each μm³, of 54 from 400 to 700 nm and 6.0 from 700 to 1350 nm, as means over photon energy. Between 0.5 and 5 eV its most prominent peak is at 2.99 eV, where it is 119 and ε is −3.2 + 2.4i for the polarisation that absorbs most. The sphere's plasmon needs ε₁ near −3.5 and a small ε₂.", "From 800 to 2500 nm the transitions between bands give a mean ε₂ of 31. Within that range their ε₂ is 55 at 0.5 eV, 36 at 0.75 eV, 29 at 1 eV, 25 at 1.25 eV and 20 at 1.5 eV.", "From 3.42 eV to 3.81 eV, ε₁ is negative for one polarisation and positive for another. But to count as hyperbolic it has to be larger in size than ε₂ in both, and no such range is 0.05 eV wide. Within that stretch it comes nearest at 3.59 eV, where ε is 0.61 + 2.1i along a, −0.61 + 2.1i along b and −0.40 + 1.5i along c.", "These values are from the mean of the spectra on several k-meshes, whose plasma energies are 3.1, 3.2 and 3.2 eV."]}], "notes_on_the_results": {"notes": ["The free electrons' plasma energy is 3.23 eV (3.3 along a, 3.3 along b and 3.1 along c). With the transitions between bands, the lowest plasmon lies at 3.64 eV, where the mean ε₁ rises through zero and ε₂, with the free electrons' part, is 1.9. By axis, the lowest plasmons are: 3.40 eV along a, 3.82 eV along b and 3.70 eV along c.", "Up to 8 eV, the mean ε₂ of the transitions between bands has a local peak of 4.9 at 5.5 eV. It is already over 1 at 0.3 eV, the lowest energy that is looked at, so no onset is given. It is over 1 at the plasmon, so no clear window, in which it would stay under 1, opens there.", "Between 0.5 and 5 eV, a small sphere of it in water absorbs with its most prominent peak at 3.02 eV, where its cross-section for each volume is 125 μm² per μm³ and ε is −3.2 + 2.2i for the polarisation that absorbs most. The sphere's plasmon needs ε₁ near −3.5 and a small ε₂.", "From 3.40 eV to 3.81 eV, ε₁ is negative for one polarisation and positive for another, and that is the widest of several such stretches. But to count as hyperbolic it has to be larger in size than ε₂ in both, and no such range is 0.05 eV wide. Within that stretch it comes nearest at 3.56 eV, where ε is 0.83 + 1.9i along a, −0.51 + 2.6i along b and −0.66 + 1.4i along c."]}, "run_times": {"this_property": ["Our DFT code, r²SCAN single point with independent-particle optics (11 atoms, 192 k-points, 96-point k-mesh for the optics, 203 bands, k·p interpolation between the k-points): 2.6 min on 4 vCPUs (AMD EPYC)."]}}